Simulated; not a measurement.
{"formula": "Ti2VTe4", "space_group": "Cm", "property": "band gap and magnetic moments under pressure", "method": {"name": "r²SCAN, from cells of slightly less and more volume with the shape and atoms relaxed, at 0 K", "program": "dft", "known_error": "In our tests of r²SCAN on nine mostly stiff crystals without moments, the gap's dE/d ln V was on average 1.0 eV from the measured one and its dE/dP 7 meV per GPa, though a soft crystal's error per GPa can be many times that, and those tests say nothing of a magnet's slopes."}, "notes": ["The remaining notes are on the crystal's structure and ground state.", "r²SCAN can choose the wrong magnetic order, or give one to a crystal that really has none."], "caution": "Some of these results are doubtful; see the notes after them.", "values": {"gap_slope_with_pressure_meV_per_GPa": null, "gap_slope_with_log_volume_eV": null, "least_direct_gap_slope_with_log_volume_eV": null, "log_moment_slope_with_log_volume": 0.79, "hydrostatic_bulk_modulus_GPa": 50.2}, "structure": {"cell": {"a": 14.439, "b": 3.96, "c": 7.018, "beta": 118.48}, "sites": [["Ti", "2a", 0, 0, 0], ["Ti", "2a", 0.2417, 0, 0.2805], ["V", "2a", 0.496, 0, 0.5645], ["Te", "2a", 0.1318, 0, 0.8289], ["Te", "2a", 0.3627, 0, 0.7421], ["Te", "2a", 0.612, 0, 0.323], ["Te", "2a", 0.8785, 0, 0.2499]], "relaxed_in": "r²SCAN", "starting_structure": "a calculated one from the Materials Project"}, "ground_state": {"method": "r²SCAN", "program": "dft", "energy_above_hull_meV_per_atom": 28, "band_gap_eV": 0.06, "band_gap_with_spin_orbit_eV": 0.0, "magnetic_order": "antiferromagnetic", "kind_of_order_is_decided_in_this_method": false}, "notes_on_the_results": {"notes": ["With 1% less and more volume (steps of 0.01 in ln V), and the shape and atoms relaxed, in the same magnetic order, the pressure changes by +0.51 and −0.49 GPa, which is a bulk modulus of 50.2 GPa. Each 1% of volume changes a by 0.36%, b by 0.36% and c by 0.31%, and the angles too.", "The r²SCAN gap falls under 0.05 eV, which counts as none, when squeezed, so no slope is given. From the squeezed cell to the stretched one, the conduction bands begin 0.041, 0.059 and 0.077 eV above the top of the valence bands.", "The integral of the spin density's size, which is 0.70 μB per atom, changes by −0.81% when squeezed and by +0.78% when stretched, so d ln m/d ln V is 0.79.", "Spin–orbit coupling closes the gap in r²SCAN, so these values, which leave it out, may be far off.", "The remaining notes are on the crystal's structure and ground state.", "The crystal lies 28 meV per atom above another structure of this formula, one from the Materials Project in space group C2/m.", "The magnetic order is undecided, since the lowest states are too close to rank with confidence.", "In its magnetic order, a distortion strains the crystal by up to 0.4% and shifts atoms by up to 0.02 Å, which is averaged out in the structure that is given.", "Calculated moments can open a gap as narrow as this crystal's in one that is really a metal, as r²SCAN's do in TaSe₂, though a real gap may also be wider."]}, "run_times": {"this_property": ["r²SCAN relaxation in a fixed cell, 9 runs (14 atoms, 280 k-points, spin-polarised): from 2.4 min (1 step) to 11 min (4 steps) on 16 vCPUs, summing to 49 min.", "r²SCAN single point with band energies, 3 runs (14 atoms, 280 k-points, bands at 366 k-points, spin-polarised): 2.7 to 4.1 min each on 16 vCPUs (Intel Xeon), summing to 10 min.", "Together these used 16 vCPU-hours."]}}